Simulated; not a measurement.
{"formula": "AgAu3", "space_group": "P6_3/mmc", "property": "plasma frequency and Fermi velocity", "method": {"name": "r²SCAN", "program": "The DFT code and BoltzTraP2 26.3.1", "known_error": "In our tests on 28 metals, its plasma frequencies missed the measured ones by 13% in the median and were mostly too high, most of all in the magnets Fe and FeSn, at 1.7 and 2.6 times the measured."}, "notes": ["BoltzTraP2 interpolated the bands from 300 irreducible k-points. The sums over the Fermi surface are at 300 K, without spin–orbit coupling. The plasma frequency is Drude's, unscreened. All electrons are taken to have one mean free path λ, which isn't calculated. Correlations that make electrons heavier are left out."], "values": {"plasma_frequency_eV": 7.6, "rms_fermi_velocity_1e5_m_per_s": 11.7, "resistivity_times_mean_free_path_1e-16_ohm_m2": 10.8, "lowest_plasma_frequency_eV": 7.4, "highest_plasma_frequency_eV": 7.98, "resistivity_times_mean_free_path_along_best_axis_1e-16_ohm_m2": 10.2, "resistivity_times_mean_free_path_along_worst_axis_1e-16_ohm_m2": 11.1}, "structure": {"cell": {"a": 5.779, "c": 4.84}, "sites": [["Ag", "2c", "1/3", "2/3", 0.25], ["Au", "6h", 0.8329, 0.6658, 0.25]], "relaxed_in": "r²SCAN", "starting_structure": "a calculated one from the Materials Project"}, "ground_state": {"method": "r²SCAN", "program": "dft", "energy_above_hull_meV_per_atom": 10, "magnetic_order": "none"}, "notes_on_the_results": {"notes": ["The plasma frequency is 7.40 eV in the ab plane and 7.98 along c, with a root mean square of 7.60. On their own k-mesh, these sums have 0.28 states per eV and atom at the Fermi level.", "The resistivity times λ is 11.1 × 10⁻¹⁶ Ω m² in the ab plane and 10.2 along c, with a harmonic mean of 10.8.", "The remaining notes are on the crystal's structure and ground state.", "The crystal lies 10 meV per atom above another structure of this formula, one from the Materials Project in space group Pm-3m."]}, "run_times": {"this_property": ["r²SCAN single point with band energies, 2 runs (8 atoms, 392 k-points): 22 s (bands at 60 k-points) and 23 s (bands at 152 k-points) on 4 vCPUs (Intel Xeon).", "r²SCAN single point with band energies, 3 runs (8 atoms, 392 k-points): from 12 s to 20 s (both of those: bands at 320 k-points) on 16 vCPUs (Intel Xeon), summing to 47 s.", "BoltzTraP2, band interpolation and Boltzmann transport, 3 runs (8 atoms): from 9 s (4 bands, 60 irreducible k-points) to 11 s (5 bands, 152 irreducible k-points) on 4 vCPUs (AMD EPYC), summing to 29 s.", "Together these used 17 vCPU-minutes."]}}